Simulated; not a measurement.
{"material": "Cd₀.₁₂₅Zn₀.₈₇₅O/ZnO on Cd₀.₁₂₅Zn₀.₈₇₅O(0001)", "family": "junctions of wurtzite nitrides and oxides", "design": {"substrate": "Cd0.125Zn0.875O", "face": "0001", "first": "Cd0.125Zn0.875O", "second": "ZnO"}, "junction": "Cd₀.₁₂₅Zn₀.₈₇₅O/ZnO on Cd₀.₁₂₅Zn₀.₈₇₅O(0001)", "substrate": "Cd0.125Zn0.875O", "face": "0001", "method": "VASP. Each layer is strained to the substrate's lattice and relaxed in r²SCAN+rVV10. Its band edges are HSE06's, plus the shift that spin–orbit coupling gives the valence edge in r²SCAN. A superlattice of the two, relaxed in r²SCAN, lines them up. An alloy's conduction edge is the centre of its lowest unfolded valley.", "check_against_measurements": {"summary": "Against ten measured wurtzite junctions, all with GaN or ZnO as one side, changes in the barrier for holes were worse than predicting none. That comes from ScAlN on GaN, which missed a second-hand value (Jin et al., 2020, as quoted by Lonergan et al., 2026) by 0.79 eV. Our DFT code gives the same barrier within 0.01, and the cause is unchecked. Scandium was left out of these rules after that was seen. The other nine missed by 0.07 on average, where their measured barriers average only 0.11 and none is over 0.25, so they miss the bar too. Of four barriers for electrons, two came out at about half the measured value, and one at over twice it. Larger barriers are unchecked, and the gaps weren't scored.", "properties": {"barrier for electrons": {"bar": "missed, with only four measured junctions against the six needed, which were 0.18 eV off on barriers that average 0.33", "least_change_taken_as_resolved": "0.35 eV"}, "barrier for holes": {"bar": "missed, with an error in a change of 0.25 eV, or 0.09 without one junction with scandium, where predicting no change has 0.17 and the bar is half of that", "least_change_taken_as_resolved": "0.35 eV"}}, "failed": {"barrier for holes, counting one junction with scandium, which was then left out of the family": "an error in a change of 0.25 eV, against a bar of 0.09 and 0.17 for predicting no change"}}, "limits": "The atoms are at rest and the interfaces abrupt. Each layer is taken as coherent and uniform, whether or not it could be grown so. This method's gaps are mostly too small, by up to about 0.3 eV in cubic III–V compounds, 0.5 in cubic II–VI ones and 0.9 in ZnO, so it can close a narrow gap that is really open. On this polar face the layers' polarisation gives them fields. The barriers are the steps at the interfaces, without those. An alloy's small cell can split its top valence bands without any strain, which lifts its valence edge. The small cell also mixes the valleys, so the conduction edge can lie 0.3 eV above the cell's lowest level, and is then uncertain by about 0.1. The line-up is the mean over two cuts of the alloy's cell, of which the first is shown.", "definition": "A barrier is the step in energy that a carrier meets in passing from the first layer into the second, as the mean of the superlattice's two interfaces. For electrons it is the second layer's conduction edge less the first's, and for holes the first layer's valence edge less the second's.", "barriers_eV": {"HSE06": {"electrons": 0.261, "holes": 0.079}, "HSE06 with spin–orbit coupling": {"electrons": 0.261, "holes": 0.078}}, "alignment_as_calculated": "of type I, with both carriers in the first layer, though its smaller barrier is near enough to zero for the method's error to change the type", "fields_along_0001_in_the_superlattices_layers_MV_per_cm": [-1.7, 2.4], "first_layer": {"material": "Cd0.125Zn0.875O", "cell": "one special quasirandom structure of 32 atoms", "unstrained_a_by_Vegards_law_A": 3.274, "mean_strain_in_plane_percent": 0.0, "strain_along_growth_axis_percent": -0.25, "mean_tensile_stress_in_plane_GPa": -0.2, "mean_bond_lengths_A": {"Cd–O": 2.16, "Zn–O": 1.976}, "band_gap_eV": {"HSE06": 2.159, "HSE06 with spin–orbit coupling": 2.14}, "HSE06_valleys_above_conduction_edge_eV": {"Γ": [0.0], "U": [4.79, 4.77, 4.79], "M": [5.18, 5.18, 5.18], "K": [6.72]}, "r2SCAN_splitting_of_top_two_valence_bands_by_strain_and_the_cells_low_symmetry_eV": 0.034, "structure_before_relaxing": {"cell_A": [[6.548, 0.0, 0.0], [-3.274, 5.671, 0.0], [0.0, 0.0, 10.582]], "symbols": ["Cd", "O", "Zn", "O", "Zn", "O", "Zn", "O", "Zn", "O", "Cd", "O", "Zn", "O", "Zn", "O", "Zn", "O", "Zn", "O", "Zn", "O", "Zn", "O", "Zn", "O", "Zn", "O", "Zn", "O", "Zn", "O"], "positions_A": [[-0.0, 1.89, 1.323], [-0.0, 1.89, 3.307], [1.637, 0.945, 3.968], [1.637, 0.945, 0.661], [-0.0, 1.89, 6.614], [-0.0, 1.89, 8.598], [1.637, 0.945, 9.259], [1.637, 0.945, 5.952], [-1.637, 4.726, 1.323], [-1.637, 4.726, 3.307], [-0.0, 3.78, 3.968], [-0.0, 3.78, 0.661], [-1.637, 4.726, 6.614], [-1.637, 4.726, 8.598], [-0.0, 3.78, 9.259], [-0.0, 3.78, 5.952], [3.274, 1.89, 1.323], [3.274, 1.89, 3.307], [4.911, 0.945, 3.968], [4.911, 0.945, 0.661], [3.274, 1.89, 6.614], [3.274, 1.89, 8.598], [4.911, 0.945, 9.259], [4.911, 0.945, 5.952], [1.637, 4.726, 1.323], [1.637, 4.726, 3.307], [3.274, 3.78, 3.968], [3.274, 3.78, 0.661], [1.637, 4.726, 6.614], [1.637, 4.726, 8.598], [3.274, 3.78, 9.259], [3.274, 3.78, 5.952]]}, "structure_after_relaxing": {"cell_A": [[6.548, 0.0, 0.0], [-3.274, 5.671, 0.0], [0.0, 0.0, 10.556]], "symbols": ["Cd", "O", "Zn", "O", "Zn", "O", "Zn", "O", "Zn", "O", "Cd", "O", "Zn", "O", "Zn", "O", "Zn", "O", "Zn", "O", "Zn", "O", "Zn", "O", "Zn", "O", "Zn", "O", "Zn", "O", "Zn", "O"], "positions_A": [[-0.0, 1.883, 1.307], [-0.0, 1.782, 3.478], [1.661, 0.929, 3.992], [1.769, 0.899, 0.576], [0.0, 1.838, 6.625], [-0.0, 1.871, 8.618], [1.667, 0.946, 9.175], [1.646, 0.92, 5.981], [-1.646, 4.739, 1.236], [-1.754, 4.806, 3.21], [0.0, 3.856, 4.036], [-0.0, 3.913, 0.576], [-1.679, 4.718, 6.637], [-1.666, 4.721, 8.603], [-0.0, 3.791, 9.151], [0.0, 3.769, 6.213], [3.274, 1.889, 1.329], [3.274, 1.888, 3.33], [4.887, 0.929, 3.992], [4.779, 0.899, 0.576], [3.274, 1.896, 6.567], [3.274, 1.912, 8.538], [4.881, 0.946, 9.175], [4.902, 0.92, 5.981], [1.646, 4.739, 1.236], [1.754, 4.806, 3.21], [3.274, 3.79, 3.917], [3.274, 3.76, 0.669], [1.679, 4.718, 6.637], [1.666, 4.721, 8.603], [3.274, 3.763, 9.246], [3.274, 3.777, 5.913]]}}, "second_layer": {"material": "ZnO", "cell": "four atoms", "unstrained_a_by_Vegards_law_A": 3.228, "mean_strain_in_plane_percent": 1.43, "strain_along_growth_axis_percent": -1.64, "mean_tensile_stress_in_plane_GPa": 2.7, "mean_bond_lengths_A": {"Zn–O": 1.979}, "band_gap_eV": {"HSE06": 2.499, "HSE06 with spin–orbit coupling": 2.479}, "HSE06_valleys_above_conduction_edge_eV": {"Γ": [-0.0], "U": [4.84, 4.84, 4.84], "M": [5.27, 5.27, 5.27], "K": [7.15]}, "r2SCAN_splitting_of_top_two_valence_bands_eV": 0.039, "structure_before_relaxing": {"cell_A": [[3.274, 0.0, 0.0], [-1.637, 2.835, 0.0], [0.0, 0.0, 5.17]], "symbols": ["Zn", "O", "Zn", "O"], "positions_A": [[-0.0, 1.89, 1.292], [-0.0, 1.89, 3.231], [1.637, 0.945, 3.877], [1.637, 0.945, 0.646]]}, "structure_after_relaxing": {"cell_A": [[3.274, 0.0, 0.0], [-1.637, 2.835, 0.0], [0.0, 0.0, 5.129]], "symbols": ["Zn", "O", "Zn", "O"], "positions_A": [[-0.0, 1.89, 1.251], [0.0, 1.89, 3.237], [1.637, 0.945, 3.815], [1.637, 0.945, 0.673]]}}, "superlattice_before_relaxing": {"cell_A": [[6.548, 0.0, 0.0], [-3.274, 5.671, 0.0], [0.0, 0.0, 31.219]], "symbols": ["Cd", "O", "Zn", "O", "Zn", "O", "Zn", "O", "Zn", "O", "Cd", "O", "Zn", "O", "Zn", "O", "Zn", "O", "Zn", "O", "Zn", "O", "Zn", "O", "Zn", "O", "Zn", "O", "Zn", "O", "Zn", "O", "Cd", "O", "Zn", "O", "Zn", "O", "Cd", "O", "Zn", "O", "Zn", "O", "Zn", "O", "Zn", "O", "Zn", "O", "Zn", "O", "Zn", "O", "Zn", "O", "Zn", "O", "Zn", "O", "Zn", "O", "Zn", "O", "Zn", "O", "Zn", "O", "Zn", "O", "Zn", "O", "Zn", "O", "Zn", "O", "Zn", "O", "Zn", "O", "Zn", "O", "Zn", "O", "Zn", "O", "Zn", "O", "Zn", "O", "Zn", "O", "Zn", "O", "Zn", "O"], "positions_A": [[-0.0, 1.883, 1.307], [-0.0, 1.782, 3.478], [1.661, 0.929, 3.992], [1.769, 0.899, 0.576], [0.0, 1.838, 6.625], [-0.0, 1.871, 8.618], [1.667, 0.946, 9.175], [1.646, 0.92, 5.981], [-1.646, 4.739, 1.236], [-1.754, 4.806, 3.21], [0.0, 3.856, 4.036], [0.0, 3.913, 0.576], [-1.679, 4.718, 6.637], [-1.666, 4.721, 8.603], [-0.0, 3.791, 9.151], [0.0, 3.769, 6.213], [3.274, 1.889, 1.329], [3.274, 1.888, 3.33], [4.887, 0.929, 3.992], [4.779, 0.899, 0.576], [3.274, 1.896, 6.567], [3.274, 1.912, 8.538], [4.881, 0.946, 9.175], [4.902, 0.92, 5.981], [1.646, 4.739, 1.236], [1.754, 4.806, 3.21], [3.274, 3.79, 3.917], [3.274, 3.76, 0.669], [1.679, 4.718, 6.637], [1.666, 4.721, 8.603], [3.274, 3.763, 9.246], [3.274, 3.777, 5.913], [-0.0, 1.883, 11.863], [-0.0, 1.782, 14.034], [1.661, 0.929, 14.548], [1.769, 0.899, 11.131], [-1.646, 4.739, 11.792], [-1.754, 4.806, 13.766], [0.0, 3.856, 14.592], [0.0, 3.913, 11.131], [3.274, 1.889, 11.884], [3.274, 1.888, 13.886], [4.887, 0.929, 14.548], [4.779, 0.899, 11.131], [1.646, 4.739, 11.792], [1.754, 4.806, 13.766], [3.274, 3.79, 14.473], [3.274, 3.76, 11.225], [0.0, 1.89, 17.084], [0.0, 1.89, 19.07], [1.637, 0.945, 19.648], [1.637, 0.945, 16.506], [0.0, 1.89, 22.213], [0.0, 1.89, 24.199], [1.637, 0.945, 24.777], [1.637, 0.945, 21.635], [0.0, 1.89, 27.341], [0.0, 1.89, 29.328], [1.637, 0.945, 29.905], [1.637, 0.945, 26.763], [-1.637, 4.726, 17.084], [-1.637, 4.726, 19.07], [-0.0, 3.78, 19.648], [-0.0, 3.78, 16.506], [-1.637, 4.726, 22.213], [-1.637, 4.726, 24.199], [-0.0, 3.78, 24.777], [-0.0, 3.78, 21.635], [-1.637, 4.726, 27.341], [-1.637, 4.726, 29.328], [-0.0, 3.78, 29.905], [-0.0, 3.78, 26.763], [3.274, 1.89, 17.084], [3.274, 1.89, 19.07], [4.911, 0.945, 19.648], [4.911, 0.945, 16.506], [3.274, 1.89, 22.213], [3.274, 1.89, 24.199], [4.911, 0.945, 24.777], [4.911, 0.945, 21.635], [3.274, 1.89, 27.341], [3.274, 1.89, 29.328], [4.911, 0.945, 29.905], [4.911, 0.945, 26.763], [1.637, 4.726, 17.084], [1.637, 4.726, 19.07], [3.274, 3.78, 19.648], [3.274, 3.78, 16.506], [1.637, 4.726, 22.213], [1.637, 4.726, 24.199], [3.274, 3.78, 24.777], [3.274, 3.78, 21.635], [1.637, 4.726, 27.341], [1.637, 4.726, 29.328], [3.274, 3.78, 29.905], [3.274, 3.78, 26.763]]}, "superlattice_after_relaxing": {"cell_A": [[6.548, 0.0, 0.0], [-3.274, 5.671, 0.0], [0.0, 0.0, 31.219]], "symbols": ["Cd", "O", "Zn", "O", "Zn", "O", "Zn", "O", "Zn", "O", "Cd", "O", "Zn", "O", "Zn", "O", "Zn", "O", "Zn", "O", "Zn", "O", "Zn", "O", "Zn", "O", "Zn", "O", "Zn", "O", "Zn", "O", "Cd", "O", "Zn", "O", "Zn", "O", "Cd", "O", "Zn", "O", "Zn", "O", "Zn", "O", "Zn", "O", "Zn", "O", "Zn", "O", "Zn", "O", "Zn", "O", "Zn", "O", "Zn", "O", "Zn", "O", "Zn", "O", "Zn", "O", "Zn", "O", "Zn", "O", "Zn", "O", "Zn", "O", "Zn", "O", "Zn", "O", "Zn", "O", "Zn", "O", "Zn", "O", "Zn", "O", "Zn", "O", "Zn", "O", "Zn", "O", "Zn", "O", "Zn", "O"], "positions_A": [[0.0, 1.888, 1.34], [-0.0, 1.798, 3.511], [1.664, 0.947, 4.005], [1.766, 0.905, 0.615], [0.0, 1.842, 6.618], [0.0, 1.871, 8.613], [1.666, 0.944, 9.156], [1.646, 0.923, 5.992], [-1.658, 4.751, 1.271], [-1.76, 4.822, 3.243], [0.0, 3.875, 4.041], [-0.0, 3.928, 0.653], [-1.678, 4.72, 6.633], [-1.664, 4.719, 8.599], [0.0, 3.788, 9.137], [0.0, 3.772, 6.219], [3.274, 1.904, 1.333], [3.274, 1.901, 3.342], [4.884, 0.947, 4.005], [4.783, 0.905, 0.615], [3.274, 1.897, 6.561], [3.274, 1.907, 8.531], [4.882, 0.944, 9.156], [4.902, 0.923, 5.992], [1.658, 4.751, 1.271], [1.76, 4.822, 3.243], [3.274, 3.796, 3.932], [3.274, 3.775, 0.688], [1.678, 4.721, 6.633], [1.664, 4.72, 8.599], [3.274, 3.759, 9.216], [3.274, 3.778, 5.926], [0.0, 1.873, 11.83], [-0.0, 1.774, 14.005], [1.664, 0.925, 14.506], [1.77, 0.892, 11.111], [-1.649, 4.733, 11.758], [-1.759, 4.803, 13.734], [-0.0, 3.852, 14.526], [0.0, 3.906, 11.12], [3.274, 1.887, 11.848], [3.274, 1.886, 13.851], [4.883, 0.925, 14.506], [4.778, 0.892, 11.111], [1.649, 4.733, 11.758], [1.759, 4.803, 13.734], [3.274, 3.783, 14.432], [3.274, 3.756, 11.197], [-0.0, 1.838, 17.097], [-0.0, 1.867, 19.078], [1.642, 0.946, 19.669], [1.652, 0.917, 16.49], [-0.0, 1.892, 22.217], [-0.0, 1.892, 24.192], [1.632, 0.944, 24.782], [1.64, 0.945, 21.642], [0.0, 1.893, 27.364], [0.0, 1.902, 29.349], [1.661, 0.95, 29.876], [1.63, 0.947, 26.758], [-1.671, 4.715, 17.131], [-1.654, 4.724, 19.099], [0.0, 3.77, 19.631], [0.0, 3.768, 16.706], [-1.63, 4.723, 22.216], [-1.632, 4.726, 24.192], [-0.0, 3.779, 24.786], [-0.0, 3.777, 21.617], [-1.641, 4.724, 27.336], [-1.648, 4.726, 29.309], [-0.0, 3.81, 29.902], [-0.0, 3.779, 26.763], [3.274, 1.89, 17.076], [3.274, 1.889, 19.057], [4.906, 0.946, 19.669], [4.896, 0.917, 16.49], [3.274, 1.885, 22.233], [3.274, 1.886, 24.207], [4.916, 0.944, 24.782], [4.908, 0.945, 21.642], [3.274, 1.898, 27.31], [3.274, 1.914, 29.278], [4.887, 0.95, 29.876], [4.918, 0.947, 26.758], [1.671, 4.716, 17.131], [1.654, 4.724, 19.099], [3.274, 3.766, 19.686], [3.274, 3.771, 16.432], [1.63, 4.723, 22.216], [1.632, 4.727, 24.192], [3.274, 3.784, 24.763], [3.274, 3.775, 21.656], [1.641, 4.724, 27.336], [1.648, 4.726, 29.309], [3.274, 3.78, 29.916], [3.274, 3.787, 26.735]]}, "run_times": ["r²SCAN+rVV10 relaxation of a strained layer in VASP, 2 runs (4 to 32 atoms): 126 to 3,145 s each on 16 vCPUs (AMD EPYC, Intel Xeon).", "r²SCAN and HSE06 levels of a strained layer in VASP, 2 runs (4 to 32 atoms): 548 to 3,597 s each on 16 vCPUs (AMD EPYC, Intel Xeon).", "r²SCAN levels of a strained layer, without and with spin–orbit coupling, in VASP, 2 runs (4 to 32 atoms): 53 to 805 s each on 16 vCPUs (Intel Xeon).", "r²SCAN relaxation of the superlattice in VASP, 2 runs (96 atoms): 1,724 to 2,870 s each on 60 vCPUs (AMD EPYC, Intel Xeon)."]}